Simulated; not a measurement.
{"formula": "HgGaAlTe4", "space_group": "I-4", "property": "refractive index and optical absorption", "method": {"name": "r²SCAN with spin–orbit coupling, by independent particles, with the shift that would give HSE06's gap without the coupling, and without excitons, local fields or phonons", "program": "dft", "known_error": "In our tests it missed 15 measured gaps of compounds of Tl, Pb or Bi by 0.4 eV on average, mostly too low, and eight refractive indices were 4% too high."}, "notes": ["Each transition is smeared by 0.1 eV, which limits how well an onset is placed.", "The onsets share the error of HSE06's gap. In our tests on 150 semiconductors to which it gave 1 to 4 eV, HSE06 missed the measured gap by 0.3 eV on average, and was up to about 1 eV too narrow in ionic ones.", "The remaining notes are on the crystal's structure and ground state.", "The gap in r²SCAN+rVV10 is typically 20 to 30% too narrow, by our tests.", "With spin–orbit coupling a gap in r²SCAN+rVV10 is usually too narrow, so it needn't be nearer the real one than the gap without."], "caution": "Some of these results are doubtful; see the notes after them.", "values": {"refractive_index_at_long_wavelengths": 2.98, "electronic_permittivity": 8.89, "refractive_index_at_589_nm": 3.62, "refractive_index_at_589_nm_by_polarisation": {"across c": 3.64, "along c": 3.59}, "birefringence_at_long_wavelengths": 0.047, "birefringence_at_589_nm": 0.056, "abbe_number": null, "onset_of_direct_absorption_at_1_per_μm_eV": 1.77, "onset_above_band_gap_eV": 0.13, "onset_of_direct_absorption_at_10_per_μm_eV": 2.41, "direct_absorption_at_589_nm_per_μm": 2.4, "efficiency_of_an_ideal_solar_cell_0.5_μm_thick_by_direct_absorption_percent": 25.4}, "structure": {"cell": {"a": 6.158, "c": 11.827}, "sites": [["Hg", "2a", 0, 0, 0], ["Ga", "2c", 0, 0.5, 0.25], ["Al", "2b", 0, 0, 0.5], ["Te", "8g", 0.2237, 0.2477, 0.6384]], "relaxed_in": "r²SCAN+rVV10", "starting_structure": "a calculated one from the Open Quantum Materials Database"}, "ground_state": {"method": "r²SCAN+rVV10", "program": "dft", "energy_above_hull_meV_per_atom": 2, "magnetic_order": "none"}, "notes_on_the_results": {"notes": ["Every transition is moved up by 0.36 eV, which without the coupling would make the least direct gap 1.91 eV, as in HSE06. The coupling narrows r²SCAN's least direct gap by 0.27 eV, to 1.28 eV, which the shift makes 1.64 eV. It narrows r²SCAN's band gap by 0.27 eV, and the same change turns the 1.91 eV in HSE06 into 1.64 eV.", "Some polarisation reaches 1 per μm at 1.74 eV, and at 1.83 eV all of them do, a spread of 0.08 eV. By axis, it is first reached at 1.74 eV across c and 1.83 eV along c.", "Up to 9 eV, the mean ε₂, smoothed by 0.1 eV, has peaks of 11 at 4.0 eV and 12 at 5.3 eV.", "Light of 589 nm lies above the direct gap, so the index there is the real part of a complex one, which we haven't tested and which can change fast with the wavelength. The mean index rises by 0.7061 from 656 to 486 nm, for an Abbe number of 3.7, which doesn't count, since the crystal absorbs at or near those wavelengths.", "Sunlight (AM1.5G) offers 24.4 mA/cm² above the band gap of 1.64 eV, of which a film 500 nm thick on a mirror, with no reflection at its front, absorbs 20.6. With only the radiative loss of a perfect absorber with that gap, a film's efficiency would be 25.4%.", "Without the coupling, by the same functional and shift, absorption would reach 1 per μm at 1.99 eV, which is 0.08 eV above its band gap of 1.91 eV; the spread between polarisations would be 0.11 eV; at 589 nm the absorption would be 2.2 per μm and the index 3.55; a film's efficiency would be 22.0%."]}, "run_times": {"this_property": ["r²SCAN single point, 2 runs (7 atoms): 11 s (4×4×4 k-mesh) and 17 s (200 k-points) on 4 vCPUs (Intel Xeon).", "r²SCAN single point with band energies, 2 runs (7 atoms, 4×4×4 k-mesh): 16 s (bands at 28 k-points) and 23 s (bands at 62 k-points) on 4 vCPUs (Intel Xeon).", "HSE06 single point with band energies (7 atoms, 4×4×4 k-mesh, bands at 2 k-points): 13 s on 16 vCPUs (AMD EPYC).", "r²SCAN+SOC single point with band energies (7 atoms, 4×4×4 k-mesh, with a search for the band edges over many further k-points): 10 s on 16 vCPUs (Intel Xeon).", "r²SCAN+SOC single point with independent-particle optics (7 atoms, 4×4×4 k-mesh, 16×16×16 k-mesh for the optics, 180 bands): 5.0 min on 16 vCPUs (AMD EPYC).", "r²SCAN single point with independent-particle optics (7 atoms, 4×4×4 k-mesh, 16×16×16 k-mesh for the optics, 90 bands): 69 s on 16 vCPUs (AMD EPYC).", "r²SCAN single point with independent-particle optics (7 atoms, 75 k-points, 90 bands, k·p interpolation between the k-points): 40 s on 4 vCPUs (Intel Xeon).", "Together these used 1.8 vCPU-hours."]}}